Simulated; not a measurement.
{"formula": "Ta2BSb", "space_group": "P6_3/mmc", "property": "optical response and colour of a metal", "method": {"name": "r²SCAN", "program": "dft", "known_error": "In our tests on 21 metals, its reflectance near 633 nm missed the measured one by 4 percentage points in the median, but by 19 to 28 in copper, TiN and AuAl₂, and in an earlier test by 38 in VN."}, "notes": ["The spectrum is that of independent particles, without local fields or spin–orbit coupling. The free electrons' damping isn't calculated, but taken as 0.1 eV. The transitions between bands are smeared by 0.1 eV, and their lifetimes, which would smooth peaks and dips, are left out.", "A reflectance is a flat surface's at normal incidence, and the colour is that of its mirror reflection in daylight. They and ε are means over polarisations. The film is free-standing and has that mean ε, and the sunlight is AM1.5G. The sphere is far smaller than the wavelength, and a value for a range is a mean over photon energy.", "The lowest plasmon is taken as the first energy at which ε₁ rises through zero with an ε₂ under 2, or under 5 if that zero is sharp. The strongest peak of energy loss can lie far higher. Over 8 eV ε₁ often grazes zero, so the plasmon can be many eV wide, and another zero could have counted. Its energy hasn't been tested against measurement."], "values": {"unscreened_plasma_energy_of_free_electrons_eV": 3.2, "least_unscreened_plasma_energy_over_polarisations_eV": 2.85, "polarisation_of_plasmon_and_onset": "along c", "lowest_plasmon_eV": 20.41, "interband_onset_eV": null, "reflectance_percent": {"450 nm": 43, "550 nm": 47, "633 nm": 56, "650 nm": 57}, "permittivity_at_633_nm": {"ε1": -2.8, "ε2": 20}, "interband_ε2": {"0.5 eV": 48, "0.75 eV": 38, "1 eV": 33, "1.25 eV": 33, "1.5 eV": 31, "2 eV": 18, "3 eV": 15, "5 eV": 14}, "plasmonic_quality_−ε1/ε2_at_633_nm": 0.14, "colour_CIELAB": {"L*": 75, "a*": 5, "b*": 5, "C*": 7}, "sunlight_absorbed_by_an_opaque_piece_percent": 46, "daylight_through_a_10_nm_film_percent": 29, "width_of_hyperbolic_range_eV": 0.0, "absorption_of_a_small_sphere_in_water_um2_per_um3": {"400 to 700 nm": 13, "700 to 1350 nm": 4.1}, "mean_interband_ε2_from_800_to_2500_nm": 36}, "structure": {"cell": {"a": 3.439, "c": 12.758}, "sites": [["Ta", "4f", "1/3", "2/3", 0.5888], ["B", "2a", 0, 0, 0], ["Sb", "2c", "1/3", "2/3", 0.25]], "relaxed_in": "r²SCAN", "starting_structure": "a calculated one from the Open Quantum Materials Database"}, "ground_state": {"method": "r²SCAN", "program": "dft", "energy_above_hull_meV_per_atom": 93, "magnetic_order": "none"}, "notes_on_the_results": {"notes": ["The free electrons' plasma energy is 3.20 eV (2.9 across c and 3.8 along c). The plasmon is given for light polarised along c, where the crystal conducts best. That polarisation's ε₁ first rises through zero at 0.91 eV, but with an ε₂ of 48 that is too damped to count as a plasmon. The lowest zero that is sharp, or has little loss, is the plasmon at 20.41 eV.", "Up to 8 eV, the mean ε₂ of the transitions between bands has a local peak of 18 at 4.4 eV. For light polarised along c, the ε₂ of the transitions between bands is already over 1 at 0.3 eV, the lowest energy that is looked at, so no onset is given. A clear window, in which it stays under 1 just above the plasmon, is looked for only where the plasmon lies under 5 eV.", "At 633 nm, by axis, ε is 0.47 + 17i across c and −9.3 + 25i along c. Depending on the polarisation, it reflects 51% across c and 65% along c, a contrast of 14 points.", "The absorption of a small sphere of it in water has no strong, clear peak between 0.5 and 5 eV, but rises to 34 μm² per μm³ by 5 eV. The sphere's plasmon needs ε₁ near −3.5 and a small ε₂.", "From 4.66 eV to 5.43 eV, ε₁ is negative for one polarisation and positive for another, and that is the widest of several such stretches. But to count as hyperbolic it has to be larger in size than ε₂ in both, and no such range is 0.05 eV wide. Within that stretch it comes nearest at 5.36 eV, where ε is −1.2 + 14i across c and 1.7 + 18i along c."]}, "run_times": {"this_property": ["r²SCAN single point with independent-particle optics (8 atoms, 676 k-points, 105 bands, k·p interpolation between the k-points): 2.0 min on 4 vCPUs (Intel Xeon)."]}}